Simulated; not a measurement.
{"formula": "Cs3Sr2Br7", "space_group": "I4/mmm", "property": "band gap", "method": {"name": "HSE06, without phonons or spin–orbit coupling, but for the values that name the coupling", "program": "dft"}, "notes": ["Coordinates of k are in the reciprocal axes of the conventional cell."], "values": {"band_gap_eV": 5.43, "gap_type": "indirect", "valence_top_at": "zone-boundary point k = (0.5, 0.5, 0)", "conduction_bottom_at": "Γ", "least_direct_gap_eV": 5.58, "least_direct_gap_at": "Γ", "band_gap_with_spin_orbit_eV": 5.36}, "structure": {"cell": {"a": 5.885, "c": 29.588}, "sites": [["Cs", "2a", 0, 0, 0], ["Cs", "4e", 0, 0, 0.1802], ["Sr", "4e", 0, 0, 0.3989], ["Br", "2b", 0, 0, 0.5], ["Br", "4e", 0, 0, 0.2989], ["Br", "8g", 0, 0.5, 0.0953]], "relaxed_in": "r²SCAN+rVV10", "starting_structure": "a calculated one from the Alexandria database"}, "ground_state": {"method": "r²SCAN+rVV10", "program": "dft", "energy_above_hull_meV_per_atom": 41, "band_gap_eV": 4.84, "magnetic_order": "none"}, "notes_on_the_results": {"notes": ["The gap with spin–orbit coupling is HSE06's, less the 0.07 eV that the coupling takes from the gap in r²SCAN on this structure."], "on_the_method": {"known_error": "In our tests on ten ionic halides to which it gave 4 to 6 eV, HSE06 was 1.1 to 2.6 eV narrower than the measured band gap."}}, "run_times": {"this_property": ["HSE06 single point with band energies (12 atoms, 25 k-points, bands at 4 k-points): 29 s on 16 vCPUs (Intel Xeon).", "r²SCAN single point, 2 runs (12 atoms): 10 s (25 k-points) and 16 s (100 k-points) on 4 vCPUs (Intel Xeon).", "r²SCAN single point with band energies, 3 runs (12 atoms, 25 k-points): from 13 s (bands at 11 k-points) to 30 s (bands at 14 k-points) on 4 vCPUs (Intel Xeon), summing to 67 s.", "r²SCAN+SOC single point with band energies (12 atoms, 25 k-points, with a search for the band edges over many further k-points): 12 s on 16 vCPUs (AMD EPYC).", "Together these used 17 vCPU-minutes.", "Of these, the runs added for a study of the band edges with spin–orbit coupling (methods run: r²SCAN, r²SCAN+SOC) used 9.4 vCPU-minutes.", "A calculation may also rest on runs that weren't added for it."]}}